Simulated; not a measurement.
{"formula": "Ba2Zn4InSi3", "space_group": "P-4m2", "property": "relaxed structure and formation energy", "method": {"name": "r²SCAN", "program": "dft", "known_error": "On alloys and other crystals with few anions or none in our tests, it missed measured formation enthalpies by 0.05 eV per atom and volumes by 1.5% on average. Its competing phases and elements may have used any of our builds. Put on one zero, their energies agreed within 0.13 meV per atom in nine of ten, but about one magnetic run in fifty ended in another state."}, "notes": ["A learned potential took the relaxation's first steps, and DFT finished it. No distortion of lower symmetry was looked for, except any that an order of spins or orbitals brings, so the crystal may be unstable against one.", "The hull is built from a list of measured and predicted phases of these elements, in the same method. Most of those were relaxed by a learned potential and then loosely by DFT, which in a few left the potential's cell as it was.", "The states at the Fermi level are averaged over about 0.1 eV.", "A label such as Zn1 counts that element's sites, in the structure's order.", "Our list of phases has no other structure of this formula, so none was compared."], "values": {"formation_energy_eV_per_atom": -0.333, "energy_above_hull_meV_per_atom": 42, "cohesive_energy_eV_per_atom": 2.97, "band_gap_eV": 0.0, "states_at_fermi_level_per_eV_per_atom": 0.21, "unenhanced_sommerfeld_coefficient_mJ_per_K2_per_mol_of_atoms": 0.5, "density_g_per_cm3": 5.65, "volume_Å3_per_atom": 21.6, "magnetic_order": "none", "dimensions_of_bonding": 3, "is_polar": false, "nearest_neighbours_Å": {"Zn–Si": 2.52, "Zn–In": 2.72, "Ba–Si": 3.38}, "neighbours": {"Ba": "6 Si (4 at 3.38 and 2 at 3.62 Å), 8 Zn (4 at 3.40 and 4 at 3.41 Å) and 2 In at 3.62 Å [1 more Si at 3.92 Å]", "Zn1 and Zn2": "4 Si at 2.61 Å, 4 Zn at 3.16 Å and 4 Ba at 3.40 Å", "Zn3": "3 Si (1 at 2.52 and 2 at 2.72 Å), 2 In at 2.72 Å and 4 Ba at 3.41 Å", "In": "4 Zn at 2.72 Å, 4 Si at 3.16 Å and 4 Ba at 3.62 Å [distorted cuboctahedron]", "Si1": "4 Zn at 2.72 Å, 4 In at 3.16 Å and 4 Ba at 3.62 Å [distorted cuboctahedron]", "Si2": "5 Zn (1 at 2.52 and 4 at 2.61 Å) and 4 Ba at 3.38 Å [1 more Ba at 3.92 Å]"}, "lowest_mixture_of_other_formulas": [{"formula": "BaZn2Si2", "space_group": "I4/mmm", "share_of_atoms": 0.75, "formation_energy_eV_per_atom": -0.352, "structure_is_from": "the Materials Project"}, {"formula": "BaZn13", "space_group": "Fm-3c", "share_of_atoms": 0.093, "formation_energy_eV_per_atom": -0.216, "structure_is_from": "the Materials Project"}, {"formula": "BaIn2", "space_group": "Imma", "share_of_atoms": 0.09, "formation_energy_eV_per_atom": -0.655, "structure_is_from": "the Materials Project"}, {"formula": "BaZnIn3", "space_group": "I4mm", "share_of_atoms": 0.067, "formation_energy_eV_per_atom": -0.479, "structure_is_from": "the Materials Project"}], "energy_above_that_mixture_meV_per_atom": 42}, "structure": {"cell": {"a": 4.463, "c": 10.848}, "sites": [["Ba", "2g", 0, 0.5, 0.2368], ["Zn", "1a", 0, 0, 0], ["Zn", "1b", 0.5, 0.5, 0], ["Zn", "2g", 0, 0.5, 0.6436], ["In", "1c", 0.5, 0.5, 0.5], ["Si", "1d", 0, 0, 0.5], ["Si", "2g", 0, 0.5, 0.8759]], "relaxed_in": "r²SCAN", "before_relaxation": {"source": "a calculated one from the Alexandria database", "space_group": "P-4m2", "cell": {"a": 4.502, "c": 10.893}, "sites": [["Ba", "2g", 0, 0.5, 0.2372], ["Zn", "1a", 0, 0, 0], ["Zn", "1b", 0.5, 0.5, 0], ["Zn", "2g", 0, 0.5, 0.6431], ["In", "1c", 0.5, 0.5, 0.5], ["Si", "1d", 0, 0, 0.5], ["Si", "2g", 0, 0.5, 0.8765]]}}, "notes_on_the_results": {"notes": ["The formation energy is relative to bcc Ba, hcp Zn, tetragonal In and diamond Si.", "No lower state came from starting with parallel spins."]}, "run_times": {"relaxation_and_ground_state": ["The learned potential PET-MAD, first guess at the structure, which DFT may not use (10 atoms): 16 s on 4 vCPUs (AMD EPYC).", "r²SCAN single point, 5 runs (10 atoms): from 12 s (144 k-points, light settings) to 19 s (384 k-points) on 4 vCPUs (AMD EPYC), summing to 80 s.", "r²SCAN relaxation, 2 runs (10 atoms, 5 steps): 10 s (196 k-points) and 15 s (384 k-points) on 16 vCPUs (AMD EPYC).", "r²SCAN single point with band energies (10 atoms, 196 k-points, bands at 121 k-points): 9 s on 16 vCPUs (AMD EPYC).", "Together these used 15 vCPU-minutes."]}}